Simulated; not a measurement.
{"formula": "Y12Fe3In2", "space_group": "I4/mmm", "property": "magnetic ground state among collinear orders", "method": {"name": "r²SCAN", "program": "dft", "known_error": "On metals of V to Ni other than oxides and halides in our tests, it told rightly whether a magnet has a net moment or is an antiferromagnet in 82 of 96, made strong magnets' net moments 14% too large on average, and gave moments to 13 of 22 that have no magnetic order. Its competing phases and elements may have used any of our builds. Put on one zero, their energies agreed within 0.13 meV per atom in nine of ten, but about one magnetic run in fifty ended in another state."}, "notes": ["The moments are spins alone, and a site's is that within a sphere whose radius is about 0.4 of its atom's shortest bond.", "A label such as Y1 counts that element's sites, in the structure's order.", "r²SCAN puts the magnetic metals Cr, Fe and Co too low in energy beside many of their compounds, so one that has been made can seem unstable, most of all where that element is among its competing phases.", "Plain r²SCAN's moments in the antiferromagnetic metals that we tested were about right where the measured ones are large, but 1 to 2 μB too high where those are about 2 μB or less. Plain r²SCAN also gives moments, small or large, to many metals that have no magnetic order."], "caution": "Some of these results are doubtful; see the notes after them.", "structure": {"cell": {"a": 9.766, "c": 9.84}, "sites": [["Y", "8h", 0.308, 0.308, 0], ["Y", "16n", 0, 0.243, 0.1938], ["Fe", "2a", 0, 0, 0], ["Fe", "4e", 0, 0, 0.3818], ["In", "4c", 0, 0.5, 0]], "relaxed_in": "r²SCAN", "starting_structure": "a guess, made by putting other elements into another crystal's structure, and relaxing or resizing it with learned potentials"}, "values": {"magnetic_order": "antiferromagnetic", "kind_of_order_is_decided_in_this_method": true, "net_moment_μB_per_formula_unit": 0.0, "site_moments_μB": {"Y1": [0.23, -0.23, 0.18, -0.18], "Y2": [0.17, -0.17], "Fe1": [2.79, -2.79], "Fe2": [2.35, -2.35]}, "list_of_orders": [{"order": "the ground state's order (spins opposed in none of the Fe2–Fe2 pairs at 2.32 Å, none of the Fe1–Fe2 pairs at 3.75 Å and half at 7.01 Å)", "energy_meV_per_magnetic_atom": -5.4}, {"order": "parallel spins on Fe1 and Fe2", "energy_meV_per_magnetic_atom": 0}, {"order": "spins opposed in none of the Fe2–Fe2 pairs at 2.32 Å, none of the Fe1–Fe2 pairs at 3.75 Å and all at 7.01 Å", "energy_meV_per_magnetic_atom": 8.7}, {"order": "spins opposed in all of the Fe2–Fe2 pairs at 2.32 Å, none of the Fe1–Fe2 pairs at 3.75 Å and half at 7.01 Å", "energy_meV_per_magnetic_atom": 162}]}, "ground_state": {"method": "r²SCAN", "program": "dft", "energy_above_hull_meV_per_atom": 37}, "notes_on_the_results": {"notes": ["By their coarse meshes of k-points, the list's energies can be several meV off.", "Spins are parallel out to 6.08 Å, and opposed in half of the Fe1–Fe2 pairs at 7.00 Å and in half of the Fe2–Fe2 pairs at 7.38 Å. The spins form alternating (110) layers, 6.9 Å apart.", "This is the lowest state found from 17 collinear starts. The list's distances and energies, per Fe, are from rougher runs with fewer k-points, on the structure relaxed from parallel spins. With the two compared states relaxed and with the full k-points, this state lies 10.2 meV per Fe below the state whose large Fe spins are parallel. The list leaves out further states, from +75 up.", "In its magnetic order, a distortion strains the crystal by up to 0.4% and shifts atoms by up to 0.01 Å, which is averaged out in the structure that is given."]}}